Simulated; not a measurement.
{"film": "amorphous Ga–Zn oxide (Ga:Zn = 1:1)", "defect": "one H in an oxygen vacancy", "method": "Plane-wave PAW DFT in VASP 6.6.1, with the potentials In_d, Ga_d_GW, Zn, O and H, at 450 eV, in a periodic amorphous cell of about 72 metal atoms, made self-consistent at the one k-point (¼, ¼, ¼). Each run begins with a rough one in PBEsol, which in a charged cell gives a BRMIX warning, as it starts from neutral atoms. Every run is a single point at a structure that r²SCAN relaxed in our DFT code, in a cell that a learned potential had quenched. A defect's structure is a minimum from a search about one site. It needn't be the lowest there, nor its charge the stable one. The cell has one defect for about 100 O, and a uniform background cancels any charge. Its O are matched to the perfect film's by the least movement, which also names any vacant site, and a distance from the defect is from the nearest of that site and its H. r²SCAN and LAK are meta-GGAs, and HSE06 is a screened hybrid. A hyperfine coupling, as ESR or ENDOR sees it, is between the cell's one unpaired electron and a nucleus, with the atoms at rest, scalar relativity and no spin–orbit coupling. It has an isotropic (Fermi contact) part and a dipolar one, and its principal values include both. The core's polarisation is included for O, and left out for the metals. The nuclear g-factors are 5.586 for ¹H, −0.758 for ¹⁷O, 1.231 for ¹¹⁵In, 1.344 for ⁶⁹Ga and 0.350 for ⁶⁷Zn, from PySCF's table. An atom's spin is that within its own sphere, so the atoms' spins add up to less than one, and H's small sphere holds only about 37% of a neutral H atom's. The spread is the share of the atoms over which the spin lies, by the participation ratio of their spins' sizes. The pattern's standard deviation is that in field of all the ESR lines together, resolved splittings included, from the couplings of all the cell's In, Ga and H, taken as those isotopes, over all directions, at a g of 2 and in a much greater field. It isn't one line's width, and where one nucleus gives most of it, ESR may see separate lines. In, Ga and Zn count as bonded to O within 2.65, 2.35 and 2.5 Å, and to H within 2.45, 2.2 and 2.25, and H to O within 1.3.", "film's_making": "The film is modelled by 8 cubic, periodic and stoichiometric cells of 162 atoms, with no surface and no hydrogen of their own. A learned potential cooled each from a melt, at 10 K/ps from 1,900 to 700 K, at no pressure. r²SCAN relaxed the cells to zero pressure, though a cube keeps a shear stress of about 1 GPa, and aged them: it put a vacancy (neutral, and +2) or a proton at each O, or a hydride beside each metal atom, relaxed, undid that and relaxed again, and kept any form that was over 0.04 eV lower with no O–O or metal–metal bond. A wider search can still find lower ones. A sputtered or ALD film isn't made so, and its structure may differ.", "known_errors": "Such a form is almost never the stable one, and many sites have none. Of about 2,100, 99% lay over the mean of the two neighbouring charges in HSE06, and a neutral H atom by 1.7 to 3.2 eV. In eight small radicals in r²SCAN, each element's largest principal values were on average within 3% of those of PySCF with all electrons. In another, whose spin lies in a p orbital of O, r²SCAN's isotropic part there was 50% too large, and HSE06's 4%. At a Zn with spin in its d shell, the core's term that is left out can exceed the isotropic coupling. In six defects' cells in r²SCAN, four k-points moved the largest isotropic coupling by at most 3%, though in three the gap closed, so a larger cell, which wasn't tried, might not hold the electron so. LAK's and HSE06's values are at r²SCAN's structure, and would differ at their own. No second code has repeated a film.", "lab_check": "Against the largest principal values at ten nuclei, of interstitial Zn in ZnSe, H in CaF₂, muonium in MgO and the radicals ZnH, GaO and InO, HSE06's median miss was 5%, with eight within 30%, which passes our bars of 15% and three quarters. r²SCAN's was 5%, and LAK's 6%. But the only Ga and In among them, in GaO and InO, were 46 and 68% too small in HSE06, 30 and 44% in r²SCAN, and 10 and 12% in LAK. We found no measured coupling of a vacancy, or in a film.", "series": "Hyperfine couplings: single H atoms in oxygen vacancies in amorphous Ga–Zn oxide (Ga:Zn = 1:1)", "cell": {"name": "cell 3, site 128", "atoms_with_no_defect": "Ga36 Zn36 O90", "side_Å": 12.71, "film's_density_g/cm³": 5.17}, "charge": "0", "hydrogen_is": "H on metal", "metals_about_the_vacant_site_in_the_perfect_film": "GaZn3", "atoms_within_4_Å_of_the_defect_or_described_below,_by_their_numbers_in_this_cell,_xyz_in_Å": "the vacant site: 0.19 -0.38 0.39; H 161: 0.00 0.00 0.00; Zn 44: -0.09 1.57 0.48; Zn 66: -0.90 -1.43 -0.41; O 118: 0.13 -2.11 1.34; Ga 4: 1.86 -1.74 0.52; Zn 37: -0.45 -0.77 2.61; O 75: 2.45 0.11 1.32; O 130: 2.48 -0.76 -0.98; O 158: 0.09 2.50 -1.23; O 150: -2.67 -0.71 -0.47; O 90: -1.93 1.90 1.02; Ga 32: -2.95 0.37 0.99; O 135: -2.31 -0.59 2.42; O 132: 0.80 2.44 1.96; O 101: -0.57 -2.70 -1.76; Ga 6: 1.85 0.98 2.89; O 134: 0.85 0.08 -3.23; Ga 5: 0.97 1.82 -2.68; Ga 28: 3.25 0.91 -0.34; O 124: 1.84 -3.32 -0.49; O 100: 0.17 0.68 3.75; Ga 26: 2.30 -0.95 -2.78; O 137: 2.75 1.69 -2.11; O 149: 3.24 -2.52 1.50; Zn 54: -0.35 -3.87 2.19; Ga 15: 1.51 -1.95 4.23; Zn 50: 1.84 -2.42 -5.41; Zn 47: 4.22 -3.20 5.45; O 92: 0.91 -1.51 5.92", "about_this_form": ["A wider search in r²SCAN has since found a lower form at this site and charge."], "electrons": "one more than O²⁻, OH⁻, H⁻ and H₂ need", "spin's_spread": {"r²SCAN": 0.04, "LAK": 0.038, "HSE06": 0.035}, "atom_with_the_most_spin_in_its_sphere": {"r²SCAN": "Ga 15", "LAK": "Ga 15", "HSE06": "Ga 15"}, "nuclei,_which_are_any_H_and_the_atoms_with_the_most_spin_or_contact_density": [{"nucleus": "¹H of atom 161", "neighbours_(and_how_many_O_each_metal_has)": "Zn at 1.65 Å (3 O), Zn at 1.73 Å (3 O); nearest O at 2.50 and 2.78 Å", "spin_in_s,_p_and_d": {"r²SCAN": "0.002 0.000 0.000", "LAK": "0.002 0.000 0.000", "HSE06": "0.002 0.000 0.000"}, "isotropic_coupling_MHz": {"r²SCAN": 8.8, "LAK": 7.0, "HSE06": 6.7}, "principal_values_MHz": {"r²SCAN": [7.5, 8.3, 10.6], "LAK": [5.7, 6.5, 8.9], "HSE06": [5.4, 6.1, 8.6]}}, {"nucleus": "⁶⁹Ga of atom 15", "neighbours": "O at 1.84, 1.84 and 1.88 Å; nearest metal Zn at 2.80 Å", "from_the_defect_Å": 4.36, "in_the_perfect_film": "O at 1.83, 1.84, 1.85 and 1.88 Å; nearest metal Zn at 2.97 Å", "moved_from_there_Å": 0.21, "spin_in_s,_p_and_d": {"r²SCAN": "0.106 0.119 0.005", "LAK": "0.111 0.121 0.004", "HSE06": "0.111 0.123 0.007"}, "isotropic_coupling_MHz": {"r²SCAN": 2051, "LAK": 2159, "HSE06": 2104}, "principal_values_MHz": {"r²SCAN": [1974, 1976, 2202], "LAK": [2076, 2079, 2321], "HSE06": [2024, 2026, 2262]}}, {"nucleus": "¹⁷O of atom 118", "neighbours_(and_how_many_O_each_metal_has)": "Zn at 1.94 Å (3 O), Ga at 1.95 Å (5 O), Zn at 2.01 Å (4 O), Zn at 2.14 Å (3 O)", "from_the_defect_Å": 1.97, "in_the_perfect_film": "Ga at 1.84 Å (4 O), Zn at 1.93 Å (4 O), Zn at 1.96 Å (4 O)", "moved_from_there_Å": 1.33, "spin_in_s,_p_and_d": {"r²SCAN": "0.009 0.074 0.000", "LAK": "0.009 0.076 0.000", "HSE06": "0.009 0.069 0.000"}, "isotropic_coupling_MHz": {"r²SCAN": -79, "LAK": -81, "HSE06": -81}, "principal_values_MHz": {"r²SCAN": [-64, -64, -107], "LAK": [-67, -67, -108], "HSE06": [-67, -67, -109]}}, {"nucleus": "¹⁷O of atom 92", "neighbours_(and_how_many_O_each_metal_has)": "Ga at 1.84 Å (3 O), Zn at 1.90 Å (4 O), Zn at 1.94 Å (4 O)", "from_the_defect_Å": 5.69, "in_the_perfect_film": "Ga at 1.85 Å (4 O), Zn at 1.92 Å (4 O), Zn at 1.93 Å (4 O)", "moved_from_there_Å": 0.26, "spin_in_s,_p_and_d": {"r²SCAN": "0.006 0.054 0.000", "LAK": "0.006 0.057 0.000", "HSE06": "0.006 0.054 0.000"}, "isotropic_coupling_MHz": {"r²SCAN": -50.3, "LAK": -51.9, "HSE06": -49.7}, "principal_values_MHz": {"r²SCAN": [-39.0, -39.4, -72.5], "LAK": [-40.9, -41.2, -73.7], "HSE06": [-38.1, -38.7, -72.5]}}, {"nucleus": "⁶⁷Zn of atom 37", "neighbours": "O at 1.88, 1.94 and 1.94 Å; nearest metal Ga at 2.80 Å", "from_the_defect_Å": 2.35, "in_the_perfect_film": "O at 1.89, 1.96, 1.97 and 2.03 Å; nearest metal Zn at 2.87 Å", "moved_from_there_Å": 0.39, "spin_in_s,_p_and_d": {"r²SCAN": "0.009 0.019 0.023", "LAK": "0.007 0.019 0.021", "HSE06": "0.011 0.021 0.020"}, "isotropic_coupling_MHz": {"r²SCAN": 39.0, "LAK": 31.0, "HSE06": 44.9}, "principal_values_MHz": {"r²SCAN": [30.0, 37.6, 49.2], "LAK": [22.0, 29.0, 42.1], "HSE06": [36.2, 42.8, 55.6]}}, {"nucleus": "⁶⁷Zn of atom 50", "neighbours": "O at 1.90, 1.94, 2.02 and 2.15 Å; nearest metal Ga at 3.05 Å", "from_the_defect_Å": 6.2, "in_the_perfect_film": "O at 1.92, 1.97, 2.01 and 2.15 Å; nearest metal Ga at 3.09 Å", "moved_from_there_Å": 0.11, "spin_in_s,_p_and_d": {"r²SCAN": "0.005 0.003 0.002", "LAK": "0.004 0.003 0.002", "HSE06": "0.004 0.003 0.001"}, "isotropic_coupling_MHz": {"r²SCAN": 20.7, "LAK": 18.5, "HSE06": 18.2}, "principal_values_MHz": {"r²SCAN": [19.8, 20.1, 22.1], "LAK": [17.6, 17.9, 20.0], "HSE06": [17.4, 17.7, 19.5]}}, {"nucleus": "⁶⁷Zn of atom 47", "neighbours": "O at 1.91, 1.93, 1.96 and 2.00 Å; nearest metal Ga at 3.10 Å", "from_the_defect_Å": 7.06, "in_the_perfect_film": "O at 1.91, 1.92, 1.96 and 2.00 Å; nearest metal Ga at 3.09 Å", "moved_from_there_Å": 0.04, "spin_in_s,_p_and_d": {"r²SCAN": "0.002 0.001 0.002", "LAK": "0.002 0.002 0.002", "HSE06": "0.002 0.001 0.001"}, "isotropic_coupling_MHz": {"r²SCAN": 8.4, "LAK": 7.5, "HSE06": 7.1}, "principal_values_MHz": {"r²SCAN": [7.7, 8.0, 9.5], "LAK": [6.8, 7.1, 8.7], "HSE06": [6.5, 6.7, 8.0]}}], "ESR_pattern's_standard_deviation_mT": {"whole": {"r²SCAN": 82.0, "LAK": 86.4, "HSE06": 84.2}, "without_the_nucleus_that_adds_most": {"r²SCAN": 0.9, "LAK": 0.8, "HSE06": 0.7}}, "run_times": ["r²SCAN single point with spin, and hyperfine couplings, in VASP (162 atoms): 1,083 s on 16 vCPUs (AMD EPYC).", "LAK single point with spin, and hyperfine couplings, in VASP (162 atoms): 1,511 s on 16 vCPUs (AMD EPYC).", "HSE06 single point with spin, and hyperfine couplings, in VASP (162 atoms): 3,750 s on 32 vCPUs (AMD EPYC)."]}